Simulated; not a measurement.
{"formula": "Au2InAlSe4", "space_group": "I-4", "property": "optical response and colour of a metal", "method": {"name": "r²SCAN+rVV10", "program": "dft", "known_error": "In our tests on 21 metals, its reflectance near 633 nm missed the measured one by 4 percentage points in the median, but by 19 to 28 in copper, TiN and AuAl₂, and in an earlier test by 38 in VN."}, "notes": ["The spectrum is that of independent particles, without local fields or spin–orbit coupling. The free electrons' damping isn't calculated, but taken as 0.1 eV. The transitions between bands are smeared by 0.1 eV, and their lifetimes, which would smooth peaks and dips, are left out.", "A reflectance is a flat surface's at normal incidence, and the colour is that of its mirror reflection in daylight. They and ε are means over polarisations. The film is free-standing and has that mean ε, and the sunlight is AM1.5G. The sphere is far smaller than the wavelength, and a value for a range is a mean over photon energy. The dip is the lowest clear local minimum from 390 to 750 nm, and its place is only rough.", "r²SCAN+rVV10 puts the filled d bands of Au too high, so any transitions from them begin too low, in a true metal by some tenths of an eV."], "caution": "Some of these results are doubtful; see the notes after them.", "structure": {"cell": {"a": 5.951, "c": 11.527}, "sites": [["Au", "2a", 0, 0, 0], ["Au", "2c", 0, 0.5, 0.25], ["In", "2b", 0, 0, 0.5], ["Al", "2d", 0, 0.5, 0.75], ["Se", "8g", 0.2346, 0.2637, 0.868]], "relaxed_in": "r²SCAN+rVV10", "starting_structure": "a calculated one from the Alexandria database"}, "values": {"unscreened_plasma_energy_of_free_electrons_eV": null, "polarisation_of_plasmon_and_onset": "none, as they are those of the mean ε", "lowest_plasmon_eV": null, "interband_onset_eV": null, "reflectance_percent": {"450 nm": 26, "550 nm": 31, "633 nm": 35, "650 nm": 34}, "permittivity_at_633_nm": {"ε1": 12, "ε2": 7.2}, "dip_in_reflectance": {"wavelength_nm": 480, "reflectance_percent": 22}, "interband_ε2": {"0.5 eV": 2.8, "0.75 eV": 2.7, "1 eV": 2.7, "1.25 eV": 2.8, "1.5 eV": 3.1, "2 eV": 7.9, "3 eV": 6.2, "5 eV": 6.9}, "colour_CIELAB": {"L*": 62, "a*": 5, "b*": 8, "C*": 9}, "sunlight_absorbed_by_an_opaque_piece_percent": 70, "daylight_through_a_10_nm_film_percent": 49, "width_of_hyperbolic_range_eV": 0.0, "absorption_of_a_small_sphere_in_water_um2_per_um3": {"400 to 700 nm": 8.5, "700 to 1350 nm": 2.1}, "mean_interband_ε2_from_800_to_2500_nm": 2.8}, "ground_state": {"method": "r²SCAN+rVV10", "program": "dft", "energy_above_hull_meV_per_atom": 121, "magnetic_order": "none"}, "notes_on_the_results": {"notes": ["In this method it is a semimetal, whose few free carriers depend on how the Fermi level is smeared. Their plasma energy comes out about 0.1 eV (0.1 across c and 0.2 along c), which is too rough to count as a value, and the plasmon gets none either.", "Up to 8 eV, the mean ε₂ of the transitions between bands has 5 peaks, of which the lowest in energy and the most prominent are 8.8 at 2.1 eV, 8.1 at 3.2 eV, 8.7 at 5.7 eV and 8.6 at 7.2 eV. It is already over 1 at 0.3 eV, the lowest energy that is looked at, so no onset is given.", "Between 0.5 and 5 eV, a small sphere of it in water absorbs with its most prominent peak at 2.40 eV, where its cross-section for each volume is 13 μm² per μm³ and ε is 5.0 + 6.6i for the polarisation that absorbs most. By 5 eV that cross-section has risen further, to 37. The sphere's plasmon needs ε₁ near −3.5 and a small ε₂.", "From 7.18 eV to 7.27 eV, ε₁ is negative for one polarisation and positive for another. But to count as hyperbolic it has to be larger in size than ε₂ in both, and no such range is 0.05 eV wide. Within that stretch it comes nearest at 7.21 eV, where ε is −0.39 + 9.1i across c and 0.27 + 7.7i along c.", "The remaining notes are on the crystal's structure and ground state.", "The ground state's bands, in r²SCAN+rVV10, touch or overlap only slightly, and that functional can close a real gap."]}, "run_times": {"this_property": ["r²SCAN+rVV10 single point with independent-particle optics (8 atoms, 300 k-points, 150-point k-mesh for the optics, 116 bands, k·p interpolation between the k-points): 78 s on 4 vCPUs (AMD EPYC)."]}}